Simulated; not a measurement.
{"formula": "SrLaSbTe", "space_group": "R3m", "property": "orbital make-up of the electronic states", "method": {"name": "r²SCAN+rVV10, with Löwdin's projections of the states", "program": "our DFT code", "known_error": "In our tests on 61 crystals, our DFT code and VASP agreed within 0.05 eV on a centre and 1 point on a share nine times in ten, but another choice of orbitals often changes a share by 10 to 60% of itself, and typically moves a centre by 0.1 eV, or by 0.3 for an early metal's d and 0.7 for a metal's p."}, "notes": ["Our DFT code projects the states on free atoms' orbitals, made orthogonal by Löwdin's method, and our own script averages over energy, so counts and shares are approximate.", "A shell's centre is the mean energy of the middle 80% of its filled states, over all its element's atoms, and its marks are the means around their 10% and 90% points. Its count includes its share of the bonds, so a formally empty shell has one too.", "Energies are from the valence-band top, and states are counted down to −12 eV, or −17 for La 5d, Sb 5s, Sb 5p, Te 5s and Te 5p. A shell may have gaps between its marks, so its centre is a mean and needn't be a level. Weight in a distant band can pull a mark far out, and the centre too.", "The shares of the highest filled and the lowest empty state are means over any states that are degenerate with them. Those within 0.3 eV can differ, since a flatter band nearby can outweigh that state.", "The rest of the states lies in shells that aren't named, such as most elements' outer s, or in no orbital, as between the atoms. Most metals' empty p shells aren't projected on, so their neighbours' counts and shares take in part of that weight.", "The empty d shell of Sr is projected on for the shares, and not for the counts.", "The d shells of Sr and La are wide enough to take in part of the neighbours' states, so their weight in the filled states can be too high.", "The f shell of La is empty in the free atom, so its count is mixed in from other states, and its weight in the filled states depends much on the projection.", "r²SCAN puts the empty f levels of La too low, so their share of the lowest empty states can be too high.", "These states are calculated without spin–orbit coupling, which would split Sb 5p and Te 5p.", "The remaining notes are on the crystal's structure and ground state.", "Without spin–orbit coupling, a narrow gap in r²SCAN+rVV10 of a compound of Sb, Te, Hg or Tl can be too wide as well as too narrow.", "With spin–orbit coupling a gap in r²SCAN+rVV10 is usually too narrow, so it needn't be nearer the real one than the gap without."], "structure": {"cell": {"a": 4.674, "c": 22.954}, "sites": [["Sr", "3a", 0, 0, 0], ["La", "3a", 0, 0, 0.4928], ["Sb", "3a", 0, 0, 0.7514], ["Te", "3a", 0, 0, 0.2448]], "relaxed_in": "r²SCAN+rVV10", "starting_structure": "a calculated one from the Alexandria database"}, "values": {"filled_shells": {"La 5d": {"electrons_per_atom": 1.9, "centre_eV": null, "lower_mark_eV": null, "upper_mark_eV": -0.6}, "La 4f": {"electrons_per_atom": 0.2, "centre_eV": -1.0, "lower_mark_eV": -3.4, "upper_mark_eV": -0.4}, "Sb 5s": {"electrons_per_atom": 1.6, "centre_eV": -7.93, "lower_mark_eV": -8.1, "upper_mark_eV": -7.6}, "Sb 5p": {"electrons_per_atom": 4.3, "centre_eV": -0.98, "lower_mark_eV": -2.1, "upper_mark_eV": -0.5}, "Te 5s": {"electrons_per_atom": 1.7, "centre_eV": -10.7, "lower_mark_eV": -10.8, "upper_mark_eV": -10.6}, "Te 5p": {"electrons_per_atom": 5.0, "centre_eV": -2.37, "lower_mark_eV": -3.1, "upper_mark_eV": -1.3}}, "shares_within_0.3_eV_of_the_valence_band_top_percent": {"Sb 5p": 54, "Te 5p": 18, "La 5d": 13, "La 4f": 7, "Sr 4d": 6, "the rest": 2}, "shares_within_0.3_eV_of_the_conduction_band_bottom_percent": {"La 5d": 53, "Sr 4d": 34, "Sb 5p": 5, "La 4f": 3, "Te 5p": 2, "the rest": 4}, "shares_of_the_highest_filled_state_percent": {"Sb 5p": 55, "Te 5p": 23, "La 5d": 10, "La 4f": 10, "Sr 4d": 1, "the rest": 1}, "shares_of_the_lowest_empty_state_percent": {"La 5d": 54, "Sr 4d": 38, "Sb 5p": 3, "La 4f": 1, "the rest": 3}}, "ground_state": {"method": "r²SCAN+rVV10", "program": "our DFT code", "energy_above_hull_meV_per_atom": 66, "magnetic_order": "none"}, "notes_on_the_results": {"notes": ["Part of La 5d lies far down, among the s bands, which pull its lower mark down to −7.5 eV, and can pull its centre too, which comes out at −2.10 eV, so neither is given as a value."]}, "run_times": {"this_property": ["Our DFT code, r²SCAN+rVV10 single point with density of states, 2 runs (4 atoms, 8×8×8 k-mesh, 14×14×14 k-mesh for the density of states): 21 to 22 s each on 16 vCPUs (AMD EPYC).", "Of these, the runs added for the analysis of the shells (methods run: r²SCAN+rVV10) used 5.6 vCPU-minutes.", "Of these, the runs added for the analysis of the band edges (methods run: r²SCAN+rVV10) used 5.9 vCPU-minutes.", "A calculation may also rest on runs that weren't added for it."]}}